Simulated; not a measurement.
{"formula": "SrPb2HgF8", "space_group": "Pmmm", "property": "spin–orbit splittings at the band edges", "method": {"name": "r²SCAN with spin–orbit coupling", "program": "dft", "known_error": "In our tests on 11 semiconductors with no atom heavier than tellurium, r²SCAN's split-off energies were typically 5% under the measured ones (in Carrier and Wei, arXiv:cond-mat/0403409), while its gaps are usually too narrow, and its spin splittings have had only one test against measurement (Sakano et al., arXiv:1205.3005)."}, "notes": ["The bands, and so the gap, were made self-consistent with spin–orbit coupling, with no atom moved.", "The crystal has an inversion, which with time reversal keeps every level twofold, so no band's spins are split.", "Coordinates of k are in the reciprocal axes of the conventional cell.", "The remaining notes are on the crystal's structure and ground state.", "Without spin–orbit coupling, the gap in r²SCAN of a halide of Tl or Pb is typically about 10% too narrow."], "structure": {"cell": {"a": 4.094, "b": 5.818, "c": 8.154}, "sites": [["Sr", "1a", 0, 0, 0], ["Pb", "2t", 0.5, 0.5, 0.2562], ["Hg", "1c", 0, 0, 0.5], ["F", "2o", 0.5, 0.2456, 0], ["F", "2p", 0.5, 0.2358, 0.5], ["F", "4u", 0, 0.24, 0.2584]], "relaxed_in": "r²SCAN", "starting_structure": "a calculated one from the Alexandria database"}, "values": {"r²SCAN_gap_without_the_coupling_eV": 2.96, "r²SCAN_gap_with_the_coupling_eV": 2.9, "valence_top_at": "zone-boundary point k = (0, 0.5, 0)", "conduction_bottom_at": "zone-boundary point k = (0, 0.5, 0)", "valence_spin_splitting_meV": 0, "valence_spin_splitting_coefficient_α_eV_Å": 0, "conduction_spin_splitting_meV": 0, "conduction_spin_splitting_coefficient_α_eV_Å": 0}, "ground_state": {"method": "r²SCAN", "program": "dft", "energy_above_hull_meV_per_atom": 3, "magnetic_order": "none"}, "notes_on_the_results": {"notes": ["Without the coupling, neither edge is a threefold level that lies clear of the other bands, so no split-off energy is given."]}, "run_times": {"this_property": ["r²SCAN+SOC single point with band energies (12 atoms, 48 k-points, with a search for the band edges over many further k-points): 14 s on 16 vCPUs (Intel Xeon)."]}}